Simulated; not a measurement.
{"material": "GaN with Sr on 25% of the cation sites and Ti on 25% of the cation sites, stress-free", "wanted": "its permittivity, stiffness and piezoelectric constants", "series": ["GaN with 12 X on cation sites and 12 Ti on cation sites, in a cell of 48 formula units, stress-free: the element X changes", "GaN with n Sr on cation sites and n Ti on cation sites, in a cell of 48 formula units, stress-free: the number n changes", "GaN with 12 Sr on cation sites and 12 X on cation sites, in a cell of 48 formula units, stress-free: the element X changes"], "method": "Plane-wave PAW DFT in our DFT code, at 0 K, in a neutral periodic cell of 48 formula units, Ga24Sr12Ti12N48, with a smooth cutoff centred at 570 eV (510 in HSE06). Structures were searched with the learned potential PET-MAD, and relaxed on the forces of r²SCAN+rVV10. The cations are in one fixed quasi-random arrangement. The cell's a and c are relaxed, and it keeps its hexagonal shape. Values in r²SCAN, PBEsol, LDA and HSE06 are each relaxed again in that functional, on its own lattice. Gaps are between the last filled and the first empty level on four k-points that include Γ, after a search for lower electronic states. Optical permittivities and Born charges are by perturbation theory, on k-points that our DFT code refines. The ions' harmonic response, the stiffness and the Berry phases are by finite differences on a shifted 2×2×2 k-mesh, and in HSE06 on those four points.", "definitions": "Permittivities are relative and at fixed strain, stiffnesses are at fixed field, and piezoelectric constants are the proper ones. All are those of one domain, with no part from moving walls, hopping defects or a change of phase. Axis 3 is c, from a cation to the anion that it bonds along c, and the tensors are averaged about it. d33f = e33/C33 and e31f = e31 − e33·C13/C33 are a clamped film's, kt² = e33²/(e33² + ε₀·ε33·C33), and the sound speed is the longitudinal one at open circuit. The effective polar frequency is that at which one vibration with all the Born charges' strength would give the ions' part of the permittivity. The shifts are means along axis 3, for a field or a strain along it, and linearity is tested only there. Coordinations are Hoppe's effective ones.", "known_errors": ["Mean errors of r²SCAN+rVV10 against measurements at room temperature, with marks that were set beforehand: undoped wurtzites' stiffness, 5% on 15 values (mark 10%); undoped wurtzites' piezoelectric constants, 17% on 6 values (mark 20%); undoped wurtzites' static permittivity, 8% on 5 values (mark 15%); d33 in wurtzite alloys other than AlScN, 57% on 4 values (mark 30%), which misses; their gain in d33, 37% on 6 changes with doping (mark 50%); wurtzites' optical permittivity, 12% on 11 values (mark 10%) and 37% on 5 changes with doping (mark 50%), which misses.", "For GaN alone, the sizes were off by these amounts: static permittivity +0 to +1% (2 values); stiffness −2 to +5% (5 values); optical permittivity +1% (1 value).", "Most alloys' measured values are films' or resonators', and laboratories differ by up to about half, so that error may not all be the method's. Strained films, GaN's piezoelectric constants and hosts other than AlN, GaN and ZnO weren't checked against measurements.", "Against denser k-meshes, in three alloys, the semilocal permittivities, stiffnesses and e33 moved by 0.2% at most, and the shears' e by under 2%.", "In 8 polar cells VASP, along our DFT code's patterns of shifts, differed on average by 12.6% in the ions' part of ε33, 1.2% in e33 and 0.3% in C33.", "In 12 nitride alloys, the standard deviation between two or three quasi-random arrangements was 0 to 8% in e33, 1 to 12% in d33f and 0 to 5% in ε33."], "phases": {"wurtzite": {"static_permittivity_33": {"r²SCAN+rVV10": 15.35, "r²SCAN": 15.37, "PBEsol": 16.24, "LDA": 15.91, "HSE06": 14.89}, "static_permittivity_11": {"r²SCAN+rVV10": 13.1, "r²SCAN": 13.22, "PBEsol": 13.92, "LDA": 13.59, "HSE06": 12.68}, "optical_permittivity_33": {"r²SCAN+rVV10": 6.3, "r²SCAN": 6.26, "PBEsol": 6.94, "LDA": 6.91, "HSE06": 5.75}, "optical_permittivity_11": {"r²SCAN+rVV10": 6.34, "r²SCAN": 6.29, "PBEsol": 6.97, "LDA": 6.96, "HSE06": 5.76}, "e33_C_per_m2": {"r²SCAN+rVV10": 1.17, "r²SCAN": 1.09, "PBEsol": 1.22, "LDA": 1.33, "HSE06": 1.08}, "e31_C_per_m2": {"r²SCAN+rVV10": -0.34, "r²SCAN": -0.31, "PBEsol": -0.34, "LDA": -0.36, "HSE06": -0.3}, "e15_C_per_m2": {"r²SCAN+rVV10": -0.27, "r²SCAN": -0.24, "PBEsol": -0.27, "LDA": -0.3, "HSE06": -0.23}, "d33_pm_per_V": {"r²SCAN+rVV10": 9.7, "r²SCAN": 9.1, "PBEsol": 11.0, "LDA": 11.5, "HSE06": 8.7}, "d31_pm_per_V": {"r²SCAN+rVV10": -3.9, "r²SCAN": -3.7, "PBEsol": -4.4, "LDA": -4.6, "HSE06": -3.5}, "d15_pm_per_V": {"r²SCAN+rVV10": -4.7, "r²SCAN": -4.2, "PBEsol": -5.0, "LDA": -5.3, "HSE06": -3.8}, "d33f_pm_per_V": {"r²SCAN+rVV10": 5.88, "r²SCAN": 5.52, "PBEsol": 6.51, "LDA": 6.74, "HSE06": 5.36}, "e31f_C_per_m2": {"r²SCAN+rVV10": -0.91, "r²SCAN": -0.84, "PBEsol": -0.95, "LDA": -1.05, "HSE06": -0.82}, "thickness_coupling_kt2_percent": {"r²SCAN+rVV10": 4.8, "r²SCAN": 4.2, "PBEsol": 5.2, "LDA": 6.0, "HSE06": 4.2}, "C33_GPa": {"r²SCAN+rVV10": 198, "r²SCAN": 197, "PBEsol": 187, "LDA": 197, "HSE06": 201}, "C11_GPa": {"r²SCAN+rVV10": 209, "r²SCAN": 207, "PBEsol": 201, "LDA": 213, "HSE06": 214}, "C12_GPa": {"r²SCAN+rVV10": 118, "r²SCAN": 114, "PBEsol": 113, "LDA": 122, "HSE06": 114}, "C13_GPa": {"r²SCAN+rVV10": 97, "r²SCAN": 95, "PBEsol": 95, "LDA": 102, "HSE06": 96}, "C44_GPa": {"r²SCAN+rVV10": 58, "r²SCAN": 58, "PBEsol": 54, "LDA": 57, "HSE06": 61}, "sound_speed_along_c_km_per_s": {"r²SCAN+rVV10": 6.39, "r²SCAN": 6.38, "PBEsol": 6.22, "LDA": 6.32, "HSE06": 6.43}, "gap_eV": {"r²SCAN+rVV10": 1.68, "r²SCAN": 1.69, "PBEsol": 1.38, "LDA": 1.39, "HSE06": 2.55}, "lattice_constants_A": {"r²SCAN+rVV10": [3.412, 5.347], "r²SCAN": [3.42, 5.366], "PBEsol": [3.409, 5.343], "LDA": [3.377, 5.289], "HSE06": [3.416, 5.359]}, "what_explains_them_in_r²SCAN+rVV10": {"c_over_a": 1.567, "mean_u": 0.3885, "least_and_most_buckling_of_a_column_A": [0.1, 0.89], "volume_per_cation_site_A3": 26.95, "density_g_per_cm3": 5.098, "by_element": {"Ga": {"coordination": 3.8, "bond_A": 1.967, "bader_charge_e": 1.61, "born_charge_11_33_e": [2.83, 2.9], "shift_against_N_pm_per_MV_per_cm": 0.43, "shift_against_N_pm_per_percent_of_strain": 0.74}, "Sr": {"coordination": 4.3, "bond_A": 2.472, "bader_charge_e": 1.45, "born_charge_11_33_e": [2.38, 2.46], "shift_against_N_pm_per_MV_per_cm": 0.65, "shift_against_N_pm_per_percent_of_strain": 2.42}, "Ti": {"coordination": 3.6, "bond_A": 1.916, "bader_charge_e": 1.98, "born_charge_11_33_e": [3.53, 3.49], "shift_against_N_pm_per_MV_per_cm": 0.31, "shift_against_N_pm_per_percent_of_strain": 0.94}, "N": {"coordination": 3.0, "bond_A": 1.954, "bader_charge_e": -1.67, "born_charge_11_33_e": [-2.89, -2.94]}}, "largest_shear_stress_that_the_held_shape_leaves_GPa": 2.4, "effective_polar_frequency_11_33_per_cm": [465, 403], "ions'_part_of_the_permittivity_33": {"linear": 9.05, "between fields of ±1 MV/cm": 9.06}, "with_the_ions_clamped": {"e33_C_per_m2": -0.84, "C33_GPa": 314}, "ions'_part_of_e33_C_per_m2": {"linear": 2.01, "between strains of ±0.5%": 2.01}}}}, "changes": {"from": "GaN, stress-free", "the wurtzite phase's static permittivity along c": {"r²SCAN+rVV10": 4.81, "r²SCAN": 4.74, "PBEsol": 5.05, "LDA": 5.21, "HSE06": 4.61, "methods_agree_on_the_sign": "yes"}, "the wurtzite phase's e33, in C/m²": {"r²SCAN+rVV10": 0.38, "r²SCAN": 0.36, "PBEsol": 0.47, "LDA": 0.52, "HSE06": 0.31, "methods_agree_on_the_sign": "yes"}, "the wurtzite phase's d33 with its plane clamped, in pm/V": {"r²SCAN+rVV10": 3.92, "r²SCAN": 3.7, "PBEsol": 4.55, "LDA": 4.76, "HSE06": 3.44, "methods_agree_on_the_sign": "yes"}, "the wurtzite phase's thickness coupling kt², in %": {"r²SCAN+rVV10": 3.2, "r²SCAN": 2.8, "PBEsol": 3.7, "LDA": 4.3, "HSE06": 2.6, "methods_agree_on_the_sign": "yes"}, "the wurtzite phase's C33, in GPa": {"r²SCAN+rVV10": -206, "r²SCAN": -202, "PBEsol": -195, "LDA": -212, "HSE06": -200, "methods_agree_on_the_sign": "yes"}}, "r²SCAN+rVV10_structure_of_the_wurtzite_phase": {"cell_A": [[10.235, 0.0, 0.0], [0.0, 11.818, 0.0], [0.0, 0.0, 10.694]], "fractional_positions": {"Ga": "0.9943 0.0022 0.9918; 0.1703 0.2427 0.9974; 0.9905 0.0117 0.4998; 0.1562 0.2595 0.5076; 0.9854 0.1796 0.7475; 0.1474 0.4118 0.7434; 0.9816 0.6543 0.2580; 0.9924 0.4981 0.5071; 0.9979 0.6492 0.7400; 0.3368 0.1669 0.2600; 0.5091 0.4195 0.2647; 0.4978 0.2592 0.4955; 0.5081 0.9233 0.2695; 0.5277 0.9081 0.7514; 0.8234 0.2628 0.9835; 0.6753 0.0051 0.5034; 0.8399 0.2506 0.5057; 0.6704 0.1710 0.7383; 0.8328 0.4179 0.7416; 0.6727 0.4989 0.0066; 0.8121 0.9134 0.2667; 0.6767 0.4977 0.5010; 0.8390 0.7482 0.5049; 0.6870 0.6619 0.7434", "Sr": "0.9785 0.1646 0.2270; 0.1695 0.4110 0.2452; 0.1372 0.9204 0.2402; 0.1270 0.8983 0.7524; 0.3505 0.9890 0.9945; 0.3356 0.9970 0.4969; 0.3295 0.1551 0.7369; 0.5187 0.4076 0.7564; 0.3250 0.4975 0.9871; 0.3458 0.6999 0.7522; 0.7047 0.0123 0.0031; 0.8455 0.7600 0.9868", "Ti": "0.9894 0.4938 0.9880; 0.1648 0.7375 0.0242; 0.1499 0.7393 0.4894; 0.5119 0.2586 0.0171; 0.5194 0.7427 0.0154; 0.3424 0.6675 0.2568; 0.3231 0.5005 0.5146; 0.5227 0.7492 0.4968; 0.6589 0.1713 0.2634; 0.8192 0.4199 0.2463; 0.6703 0.6667 0.2622; 0.8358 0.9264 0.7185", "N": "0.9231 0.9812 0.1520; 0.1889 0.2199 0.1712; 0.9999 0.1743 0.4506; 0.1622 0.4312 0.4680; 0.9662 0.0320 0.6727; 0.1331 0.2615 0.6868; 0.9948 0.1678 0.9402; 0.1222 0.3974 0.9406; 0.9595 0.5046 0.1722; 0.1582 0.7055 0.2073; 0.9837 0.6541 0.4389; 0.1242 0.8950 0.4716; 0.9905 0.4934 0.6898; 0.1379 0.7143 0.6533; 0.0395 0.6424 0.9256; 0.1352 0.8890 0.9954; 0.3554 0.0042 0.2382; 0.5033 0.2546 0.2146; 0.3245 0.2057 0.4409; 0.5080 0.4251 0.4523; 0.3516 0.9443 0.7353; 0.5234 0.2302 0.6618; 0.3526 0.2121 0.9514; 0.5267 0.4085 0.9895; 0.3703 0.5215 0.2227; 0.5154 0.7538 0.2109; 0.3420 0.6714 0.4499; 0.5414 0.8991 0.4476; 0.3091 0.4903 0.6871; 0.5562 0.7564 0.6660; 0.3400 0.7065 0.9907; 0.5495 0.8726 0.9344; 0.6589 0.0133 0.2300; 0.7870 0.2745 0.1728; 0.6802 0.1683 0.4407; 0.8367 0.4125 0.4318; 0.6704 0.0069 0.6901; 0.8272 0.2598 0.6892; 0.6625 0.1984 0.9208; 0.8273 0.4232 0.9299; 0.6683 0.5085 0.2012; 0.8216 0.7447 0.2213; 0.6789 0.6618 0.4415; 0.8327 0.9163 0.4510; 0.7011 0.5140 0.6745; 0.8480 0.7477 0.6929; 0.6434 0.6432 0.9274; 0.8760 0.9326 0.8788"}}, "run_times": ["one phase's search with PET-MAD, and its r²SCAN+rVV10 relaxations in our DFT code, 2 runs (96 atoms): 147 to 221 s each on 8 vCPUs (AMD EPYC, Intel Xeon).", "r²SCAN+rVV10 relaxations and responses to fields and strains, for 1 phase, in our DFT code (96 atoms): 11,534 s on 16 vCPUs (Intel Xeon).", "the phases relaxed again in r²SCAN, in our DFT code, with steps from PET-MAD (96 atoms): 106 s on 8 vCPUs (Intel Xeon).", "r²SCAN relaxations and responses to fields and strains, for 1 phase, in our DFT code (96 atoms): 2,610 s on 16 vCPUs (AMD EPYC).", "the phases relaxed again in PBEsol, in our DFT code, with steps from PET-MAD (96 atoms): 115 s on 8 vCPUs (Intel Xeon).", "PBEsol relaxations and responses to fields and strains, for 1 phase, in our DFT code (96 atoms): 1,431 s on 16 vCPUs (AMD EPYC).", "the phases relaxed again in LDA, in our DFT code, with steps from PET-MAD (96 atoms): 71 s on 8 vCPUs (AMD EPYC).", "LDA relaxations and responses to fields and strains, for 1 phase, in our DFT code (96 atoms): 5,994 s on 16 vCPUs (Intel Xeon).", "HSE06 relaxations and responses to fields and strains, for 1 phase, in our DFT code (96 atoms): 280 s on one H100."]}